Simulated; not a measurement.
{"formula": "Hf4NiRu3", "space_group": "Pmmm", "property": "Bader charges", "method": {"name": "r²SCAN, with Bader's analysis of the density", "program": "our DFT code", "known_error": "In our tests on over 100 crystals, our DFT code's and VASP's mean charges of an element differed by 0.01 e in the median, and by about 0.3 e at most, in perchlorates, where our DFT code's match a calculation with all the electrons."}, "notes": ["Sites are numbered by element in the order of the structure's list, and are given only where an element's atoms differ by 0.05 e or more.", "A Bader charge is not an oxidation state: in a salt it's usually smaller, and in an alloy it also counts how the atoms share the space.", "Our own script averages the atoms' charges, and gives any maximum of the density on a bond between two like atoms of a non-metal or metalloid to those atoms.", "Electrons between the atoms, as in an electride, count as an atom's unless the density has a maximum there.", "The values leave out spin–orbit coupling.", "The remaining notes are on the crystal's structure and ground state.", "r²SCAN can give a metal moments that are too large, or that the real one lacks, and can choose the wrong order."], "structure": {"cell": {"a": 3.223, "b": 4.549, "c": 9.103}, "sites": [["Hf", "1a", 0, 0, 0], ["Hf", "1c", 0, 0, 0.5], ["Hf", "2r", 0, 0.5, 0.2472], ["Ni", "1f", 0.5, 0.5, 0], ["Ru", "1h", 0.5, 0.5, 0.5], ["Ru", "2s", 0.5, 0, 0.2487]], "relaxed_in": "r²SCAN", "starting_structure": "a calculated one from the Alexandria database"}, "values": {"mean_charges_e": {"Hf": 1.53, "Ni": -1.14, "Ru": -1.66}, "charges_of_unlike_sites_e": {"Hf1": 1.49, "Hf2": 1.57, "Hf3": 1.53, "Ru1": -1.58, "Ru2": -1.7}, "mean_basin_volumes_Å3": {"Hf": 13.2, "Ni": 16.9, "Ru": 21.2}}, "ground_state": {"method": "r²SCAN", "program": "our DFT code", "energy_above_hull_meV_per_atom": 55, "magnetic_order": "antiferromagnetic"}, "run_times": {"this_property": ["Our DFT code, r²SCAN single point with Bader charges (16 atoms, 320 k-points, spin-polarised): 2.7 min on 16 vCPUs (Intel Xeon)."]}}